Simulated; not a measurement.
{"formula": "Co2GeF8", "space_group": "P-1", "property": "band gap and magnetic moments under pressure", "method": {"name": "r²SCAN+U (U = 2.3 eV on Co), from cells of slightly less and more volume with the shape and atoms relaxed, at 0 K", "program": "dft", "known_error": "In our tests of r²SCAN on nine mostly stiff crystals without moments, the gap's dE/d ln V was on average 1.0 eV from the measured one and its dE/dP 7 meV per GPa, though a soft crystal's error per GPa can be many times that, and those tests say nothing of a magnet's slopes."}, "notes": ["The remaining notes are on the crystal's structure and ground state.", "The crystal's structure is within 0.1 Å of space group C2/m.", "In our tests on five chlorides and bromides, the gap in r²SCAN with a U was up to 1.5 eV too narrow. We have tested no fluoride, whose gap may be several eV too narrow.", "r²SCAN+U can choose the wrong magnetic order, or give one to a crystal that really has none.", "With a U, an order of the d orbitals can distort a crystal far more than it really does."], "caution": "Some of these results are doubtful; see the notes after them.", "structure": {"cell": {"a": 4.255, "b": 5.566, "c": 5.596, "alpha": 73.04, "beta": 88.71, "gamma": 88.12}, "sites": [["Co", "2i", 0.2553, 0.3744, 0.3792], ["Ge", "1a", 0, 0, 0], ["F", "2i", 0.2205, 0.0938, 0.7097], ["F", "2i", 0.2275, 0.7107, 0.0979], ["F", "2i", 0.2562, 0.6003, 0.604], ["F", "2i", 0.2591, 0.1576, 0.1504]], "relaxed_in": "r²SCAN+U (U = 2.3 eV on Co)", "starting_structure": "a calculated one from the Alexandria database"}, "values": {"gap_slope_with_pressure_meV_per_GPa": -8.0, "gap_slope_with_log_volume_eV": 0.6, "least_direct_gap_slope_with_log_volume_eV": 0.57, "log_moment_slope_with_log_volume": 0.02, "hydrostatic_bulk_modulus_GPa": 74.8}, "ground_state": {"method": "r²SCAN+U", "program": "dft", "energy_above_hull_meV_per_atom": 68, "band_gap_eV": 4.0, "magnetic_order": "antiferromagnetic"}, "notes_on_the_results": {"notes": ["With 2% less and more volume (steps of 0.02 in ln V), and the shape and atoms relaxed, in the same magnetic order, the pressure changes by +1.55 and −1.44 GPa, which is a bulk modulus of 74.8 GPa. Each 1% of volume changes a by 0.31%, b by 0.38% and c by 0.35%, and the angles too.", "The r²SCAN+U gap changes by −12 meV when squeezed and by +12 meV when stretched, so dE/d ln V is 0.60 eV and dE/dP is −8.0 meV per GPa.", "The least direct gap changes by −11 meV when squeezed and by +12 meV when stretched, so its dE/d ln V is 0.57 eV and its dE/dP is −7.6 meV per GPa.", "The integral of the spin density's size, which is 0.54 μB per atom, changes by −0.04% when squeezed and by +0.05% when stretched, so d ln m/d ln V is 0.02.", "A slope of under 1 eV in the volume is within the method's error, so even its sign is unsure.", "The remaining notes are on the crystal's structure and ground state.", "The crystal's relaxation began in space group C2/m with 11 atoms in the primitive cell, and didn't keep that symmetry."]}, "run_times": {"this_property": ["r²SCAN+U relaxation in a fixed cell, 11 runs (22 atoms, 175 k-points, spin-polarised): from 43 s (2 steps) to 1.7 min (5 steps) on 16 vCPUs (AMD EPYC), summing to 13 min.", "r²SCAN+U single point with band energies, 3 runs (22 atoms, 175 k-points, spin-polarised): from 39 s (bands at 70 k-points) to 48 s (bands at 95 k-points) on 16 vCPUs (AMD EPYC), summing to 2.1 min.", "Together these used 4.0 vCPU-hours."]}}